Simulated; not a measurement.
{"formula": "AsTeS2", "space_group": "P1", "property": "Seebeck coefficient against doping and temperature", "of": {"carriers": "electrons"}, "method": {"name": "Boltzmann equation at a constant relaxation time, on HSE06's bands with spin–orbit coupling, as our own script fitted them to its levels and r²SCAN's", "program": "The DFT code and BoltzTraP2 26.3.1", "known_error": "In our only tests with gaps over 1 eV in r²SCAN, on three oxides and TiCoSb, whose gaps reach 2.2 eV, it fell short of all 14 measured coefficients, typically by a third. Our checks add no k-points between the lines that a note describes, so a value can occasionally be off by several times what they show, above all where many bands cross near an edge, as in a supercell."}, "notes": ["Each mass is that of one parabolic band with as many electrons and the same conductivity or Seebeck coefficient.", "While one sign of carrier conducts, the coefficient depends on how the relaxation time changes with energy, and not on its length. The second set of values has scattering in proportion to the density of states, which in doped crystals missed measurements by more, nearly always falling short, and sometimes had the wrong sign.", "The highest power factor is sought among the dopings of 10¹⁷ to 10²¹ per cm³ that give the coefficient the carriers' own sign, and leave the Fermi level within 0.5 eV of the gap.", "Doping only moves the Fermi level in the static crystal's bands, which is crude at 10²¹ per cm³. Phonon drag and polarons are left out, and whether the crystal can be so doped or so heated isn't calculated.", "The remaining notes are on the crystal's structure and ground state.", "Without spin–orbit coupling, a narrow gap in r²SCAN+rVV10 of a compound of Sb, Te, Hg or Tl can be too wide as well as too narrow."], "caution": "Some of these results are doubtful; see the notes after them.", "values": {"net_doping_per_cm3": [1e+18, 1e+19, 1e+20, 1e+21], "seebeck_coefficient_microvolt_per_K": {"300 K": [-507, -310, -130, -24], "600 K": [-586, -388, -195, -47], "900 K": [-629, -432, -236, -69]}, "seebeck_coefficient_with_scattering_by_density_of_states_microvolt_per_K": {"300 K": [-460, -266, -99, 1], "600 K": [-543, -346, -157, -13], "900 K": [-586, -388, -194, -28]}, "seebeck_coefficient_by_axis_microvolt_per_K": {"best conducting": {"300 K": [-510, -313, -132, -24], "600 K": [-589, -391, -197, -46], "900 K": [-631, -433, -237, -65]}, "second": {"300 K": [-495, -298, -115, -11], "600 K": [-566, -368, -174, -32], "900 K": [-608, -411, -216, -70]}, "third": {"300 K": [-460, -264, -84, null], "600 K": [-546, -349, null, null], "900 K": [-639, -444, null, -175]}}, "conductivity_over_relaxation_time_1e18_per_ohm_m_s": {"300 K": [0.061, 0.61, 6.3, 46], "600 K": [0.061, 0.61, 6.0, 44], "900 K": [0.057, 0.57, 5.5, 41]}, "conductivity_over_relaxation_time_by_axis_1e18_per_ohm_m_s": {"best conducting": {"300 K": [0.16, 1.6, 17, 130], "600 K": [0.16, 1.6, 16, 120], "900 K": [0.15, 1.5, 15, 110]}, "second": {"300 K": [0.016, 0.16, 1.5, 7.0], "600 K": [0.014, 0.14, 1.3, 6.7], "900 K": [0.012, 0.12, 1.1, 6.5]}, "third": {"300 K": [0.0056, 0.054, 0.39, null], "600 K": [0.0038, 0.037, null, null], "900 K": [0.0032, 0.032, null, 3.6]}}, "undoped_seebeck_coefficient_microvolt_per_K": {"900 K": -313}, "undoped_seebeck_coefficient_with_scattering_by_density_of_states_microvolt_per_K": {"900 K": -634}, "undoped_seebeck_coefficient_by_axis_microvolt_per_K": {"best conducting": {"900 K": -327}, "second": {"900 K": -302}, "third": {"900 K": null}}, "undoped_conductivity_over_relaxation_time_1e18_per_ohm_m_s": {"900 K": 0.0017}, "undoped_conductivity_over_relaxation_time_by_axis_1e18_per_ohm_m_s": {"best conducting": {"900 K": 0.0047}, "second": {"900 K": 0.00037}, "third": {"900 K": 0.00015}}, "undoped_carriers_of_each_sign_per_cm3": {"900 K": 2.1e+16}, "fermi_level_above_the_conduction_band_bottom_eV": {"300 K": [-0.08, -0.02, 0.06, 0.32], "600 K": [-0.22, -0.1, 0.04, 0.32], "900 K": [-0.39, -0.21, -0.01, 0.3]}, "conductivity_mass_in_electron_masses": {"300 K": [0.46, 0.46, 0.45, 0.61], "600 K": [0.46, 0.46, 0.47, 0.64], "900 K": [0.5, 0.5, 0.51, 0.68]}, "seebeck_mass_in_electron_masses": {"300 K": [1.1, 1.1, 1.1, 0.8], "600 K": [1.0, 1.0, 0.99, 0.79], "900 K": [0.96, 0.96, 0.94, 0.79]}, "highest_power_factor_over_relaxation_time_1e10_W_per_m_K2_s": {"300 K": 11, "600 K": 24, "900 K": 35}, "doping_at_that_power_factor_per_cm3": {"300 K": 9e+19, "600 K": 2e+20, "900 K": 2e+20}, "seebeck_coefficient_at_that_power_factor_microvolt_per_K": {"300 K": -140, "600 K": -162, "900 K": -168}, "gap_of_these_bands_eV": 1.45}, "structure": {"cell": {"a": 4.69, "b": 5.939, "c": 8.719, "alpha": 89.66, "beta": 103.19, "gamma": 80.17}, "sites": [["As", "1a", 0, 0, 0], ["As", "1a", 0.5466, 0.5729, 0.9032], ["Te", "1a", 0.1505, 0.0388, 0.4336], ["Te", "1a", 0.3268, 0.5675, 0.4662], ["S", "1a", 0.1591, 0.5255, 0.7042], ["S", "1a", 0.2487, 0.6364, 0.0786], ["S", "1a", 0.58, 0.9339, 0.8266], ["S", "1a", 0.7599, 0.0536, 0.1997]], "relaxed_in": "r²SCAN+rVV10", "starting_structure": "a calculated one from the Alexandria database"}, "ground_state": {"method": "r²SCAN+rVV10", "program": "dft", "energy_above_hull_meV_per_atom": 63, "magnetic_order": "none"}, "notes_on_the_results": {"notes": ["The bands are r²SCAN's, corrected by a fit to HSE06's own levels at 53 k-points. Near the edges the fit misses a point that is left out of it by about 4 meV, on average.", "The bands have a gap of 1.45 eV, against a gap of 1.04 eV in r²SCAN with spin–orbit coupling.", "Within 0.3 eV of their bottom, the conduction bands have minima at the zone-boundary point k = (0, 0.5, 0) (one valley). Here k is in the reciprocal axes of the conventional cell. Valleys with a barrier of under 15 meV between them count as one. Where two bands cross, the interpolation can make the crossing look like a valley.", "The sums count the calculated bands' states within 1.2 eV of the band edges, with BoltzTraP2's limit on the Fermi function's argument (fd._FD_XMAX) set to 60. For the second set, our script finds the mean squared velocity at each energy in bins of 0.005 meV, on up to eight randomly shifted k-meshes.", "BoltzTraP2 interpolated the bands from 1,252 k-points that symmetry leaves distinct, and misses further points near the edges by about 2 meV. The crystal's lattice planes lie up to 8.5 Å apart, so each k-point near a band edge was put on a line of 12 across the zone, at right angles to those planes. As a check, the sums were repeated with lines of half as many, and with a Fourier series that is smoother from one line to the next, each time with other random shifts. That changes the given tables of Seebeck coefficients and conductivities by 4% or less, with a coefficient's size taken as at least 86 μV/K and at most 500. Any that it changes by over 5%, or doesn't give, is null, as is an axis's coefficient wherever its conductivity is. So is any mass or power factor that rests on one, or itself changes by over 10%, or whose best doping isn't settled. The values along an axis are null wherever it conducts under 2% as well as the best, since the fit's errors of a few meV can exceed the bands' own dispersion along it.", "The undoped values hang on the gap, and the coefficient above all on the assumption that electrons and holes have the same relaxation time. At 900 K they hold only for a perfect crystal, since a real one's defects can outnumber so few carriers. At 300 and 600 K so few carriers cross the gap that they aren't given.", "The values without an axis are for grains of all orientations side by side. In so low a symmetry the axes are the conductivity's principal ones, which are found anew at each doping and temperature. It can conduct under 5% as well along the third as it does at best, so the coefficient there is of little use, and a few carriers of the other sign can set it.", "The remaining notes are on the crystal's structure and ground state.", "The crystal's relaxation moved far from the starting structure.", "Started from a learned potential's guess instead, DFT relaxes the crystal into another form, with space group P1 and 29.14 Å³ per atom, which is 13 meV per atom lower, and which the energy above the hull doesn't count."]}, "run_times": {"this_property": ["r²SCAN single point, 2 runs (8 atoms): 9 s (48 k-points) and 33 s (192 k-points) on 4 vCPUs.", "r²SCAN single point with band energies, 3 runs (8 atoms, 48 k-points): from 29 s (bands at 66 k-points) to 62 s (bands at 173 k-points) on 4 vCPUs, summing to 2.3 min.", "r²SCAN+SOC single point with band energies, 8 runs (8 atoms, 48 k-points): from 15 s (bands at 10 k-points) to 48 s (bands at 132 k-points) on 16 vCPUs (AMD EPYC), summing to 3.8 min.", "Gaussian-process model of a hybrid's correction to the bands, 3 runs: 3 s each on 4 vCPUs (Intel Xeon), summing to 9 s.", "HSE06+SOC single point with band energies, 2 runs (8 atoms, 18 k-points, light settings): 1.9 min (bands at 24 k-points) and 2.0 min (bands at 19 k-points) on 16 vCPUs (AMD EPYC).", "r²SCAN+SOC single point with band energies, 5 runs (8 atoms, 48 k-points): from 83 s (bands at 143 k-points) to 8.0 min (bands at 144 k-points) on 16 vCPUs (Intel Xeon), summing to 20 min.", "BoltzTraP2, band interpolation and Boltzmann transport, 3 runs (8 atoms, 12 bands): from 31 s (838 irreducible k-points) to 36 s (1,252 irreducible k-points) on 4 vCPUs (AMD EPYC), summing to 1.7 min.", "BoltzTraP2, band interpolation and search for valleys (8 atoms, 12 bands, 540 irreducible k-points): 9 s on 4 vCPUs (AMD EPYC).", "Together these used 7.7 vCPU-hours."]}}